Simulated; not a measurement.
{"formula": "Cd2Si2As3P", "space_group": "C2", "property": "lattice thermal conductivity", "of": {"temperature_K": 600}, "method": {"name": "the phonons' Boltzmann equation with three-phonon, four-phonon and isotope scattering, and wave-like tunnelling between branches, on forces from r²SCAN", "program": "The DFT code, phono3py 4.13 and FourPhonon 1.3, with our own scripts for the force constants", "known_error": "In our test of r²SCAN near 300 K on 44 crystals that are bonded in three dimensions, it lay typically 13% above single crystals' measured values and 50% above polycrystals', and one in ten was off by a factor of 2."}, "notes": ["As and P are ordered here on sites with like surroundings, over which a real sample may mix them at random. The conductivity is the ordered model's. Scattering by disorder is left out, so the disordered alloy's may be several times lower, above all where it mixes unlike masses.", "The conductivity is a mean over directions, for the perfect lattice as it is at 0 K, whether or not that survives to this temperature.", "The force constants were fitted to the forces in 178 randomly displaced supercells, with Born charges found by perturbation theory with r²SCAN.", "The strongest bonds set the cubic forces' share, which says little of a loosely held atom.", "The carriers' medians are weighted by the heat that each mode carries, and that of the free path needn't be the product of the other two. These medians follow whichever modes still carry the heat, so more scattering can raise them.", "Branches are counted from the lowest at each wavevector.", "The phonons' mesh has 1,210 wavevectors, and a listed mode's share of the heat is that of all its equivalent wavevectors together. The modes nearest Γ also stand for the longer waves that the mesh misses, so their shares, and those of the lowest frequencies, depend on the mesh. The four-phonon rates are sampled at random, so the lifetime and share of a mode that is scattered mostly that way can be far off.", "Tunnelling between branches is in the conductivity, and is left out of the shares of the heat and of the medians.", "The grains' walls are taken to scatter every phonon. The values by axis within one grain have the bulk crystal's tunnelling.", "An element's sites are numbered in the order in which the structure lists them.", "Wavevectors q are in the reciprocal axes of the conventional cell.", "The remaining notes are on the crystal's structure and ground state.", "The gap in r²SCAN is typically 20 to 30% too narrow, by our tests."], "values": {"conductivity_W_per_m_K": 3.7, "conductivity_by_axis_W_per_m_K": {"a": 3.4, "b": 3.7, "c": 4.0}, "isotopically_pure_conductivity_W_per_m_K": 3.7, "conductivity_in_100_nm_grains_W_per_m_K": 1.7, "conductivity_by_axis_within_one_100_nm_grain_W_per_m_K": {"a": 1.6, "b": 1.8, "c": 1.8}, "frequency_below_which_heat_is_carried_in_100_nm_grains_cm-1": {"50%": 42, "90%": 140}, "percent_of_heat_by_the_lowest_three_branches_in_100_nm_grains": 68, "lattice_thermal_diffusivity_mm2_per_s": 2.2, "isochoric_heat_capacity_MJ_per_m3_K": 1.73, "heat_carriers": {"median_free_path_nm": 130, "median_speed_km_per_s": 2.6, "median_lifetime_ps": 45, "percent_of_heat_capacity_that_carries_half_the_heat": 0.23}, "frequency_below_which_heat_is_carried_cm-1": {"50%": 31, "90%": 74}, "percent_of_heat_by_frequency_cm-1": {"0 to 20": 24, "20 to 40": 44, "40 to 60": 17, "60 to 80": 6, "80 to 100": 1, "100 to 120": 1, "120 to 140": 1, "over 140": 5}, "percent_of_heat_by_branch": {"1": 34, "2": 28, "3": 23, "4": 2, "5": 4, "6": 2, "7 to 24": 7}, "modes_that_carry_the_most_heat": [{"branch": 3, "at": "q = (0, 0, 1/11)", "equivalent_wavevectors": 2, "frequency_cm-1": 30, "speed_km_per_s": 4.9, "lifetime_ps": 97, "percent_of_heat": 4.3}, {"branch": 3, "at": "q = (0, 1/11, 0)", "equivalent_wavevectors": 2, "frequency_cm-1": 25, "speed_km_per_s": 4.7, "lifetime_ps": 100, "percent_of_heat": 3.9}, {"branch": 1, "at": "q = (0, 0, 1/11)", "equivalent_wavevectors": 2, "frequency_cm-1": 14, "speed_km_per_s": 3.0, "lifetime_ps": 190, "percent_of_heat": 3.3}, {"branch": 3, "at": "q = (1/5, 0, 0)", "equivalent_wavevectors": 2, "frequency_cm-1": 26, "speed_km_per_s": 4.1, "lifetime_ps": 92, "percent_of_heat": 3.0}, {"branch": 3, "at": "q = (1/5, 0, −1/11)", "equivalent_wavevectors": 2, "frequency_cm-1": 31, "speed_km_per_s": 4.7, "lifetime_ps": 68, "percent_of_heat": 2.9}, {"branch": 1, "at": "q = (1/5, 0, −1/11)", "equivalent_wavevectors": 2, "frequency_cm-1": 13, "speed_km_per_s": 2.8, "lifetime_ps": 190, "percent_of_heat": 2.9}, {"branch": 2, "at": "q = (0, 1/11, 0)", "equivalent_wavevectors": 2, "frequency_cm-1": 16, "speed_km_per_s": 3.0, "lifetime_ps": 180, "percent_of_heat": 2.7}, {"branch": 2, "at": "q = (0, 1/11, 1/11)", "equivalent_wavevectors": 4, "frequency_cm-1": 22, "speed_km_per_s": 3.1, "lifetime_ps": 79, "percent_of_heat": 2.5}], "heat_capacity_weighted_anharmonic_linewidth_percent_of_frequency": 2.3, "cubic_forces_at_classical_thermal_displacements_percent_of_harmonic": 25, "four_phonon_percent_of_heat_carrying_phonons_scattering": 22, "tunnelling_percent_of_conductivity": 3}, "structure": {"cell": {"a": 12.241, "b": 5.881, "c": 5.841, "beta": 117.92}, "sites": [["Cd", "4c", 0.1211, 0, 0.8625], ["Si", "4c", 0.1229, 0.5128, 0.378], ["As", "2a", 0, 0.3002, 0], ["As", "4c", 0.2496, 0.7607, 0.2888], ["P", "2b", 0, 0.7113, 0.5]], "relaxed_in": "r²SCAN", "starting_structure": "a calculated one from the Open Quantum Materials Database"}, "ground_state": {"method": "r²SCAN", "program": "dft", "energy_above_hull_meV_per_atom": 3, "magnetic_order": "none"}, "notes_on_the_results": {"notes": ["The conductivity would be 31% higher without four-phonon scattering, and unchanged in the relaxation-time approximation.", "Our own correction for the longest sound waves, which phono3py's mesh samples poorly, gives 19% of the conductivity.", "Tunnelling isn't calculated again for the mean values without four-phonon scattering, with one isotope of each element and in grains, but is held at 0.10 W/(m K).", "By the fitted force constants, the lowest optical mode at Γ is 54 cm⁻¹, with 67% of its kinetic energy on Cd and 28% on As (19% on As2); and the lowest mode of the waves that double the cell, at the zone-boundary point q = (1, 0, 0), is 44 cm⁻¹, with 68% of its kinetic energy on Cd and 32% on As (32% on As2).", "A separate calculation of its harmonic spectrum, by frozen waves, found no imaginary mode at its own wavevectors."]}, "run_times": {"this_property": ["Drawing of randomly displaced supercells: 1 s on 4 vCPUs (AMD EPYC).", "r²SCAN single point, 78 runs: from 9 s (40 atoms, 2×2×2 k-mesh) to 34 s (40 atoms, 3×3×3 k-mesh) on 16 vCPUs (AMD EPYC), summing to 20 min.", "r²SCAN single point, 104 runs: from 15 s (24 atoms, 9 k-points) to 42 s (24 atoms, 18 k-points) on 4 vCPUs (AMD EPYC), summing to 50 min.", "r²SCAN DFPT permittivity and Born charges with their ground state (8 atoms, 135 k-points, 476-point k-mesh for the density and further k-points of its own for the field's response): 92 s on 16 vCPUs (AMD EPYC).", "phono3py and FourPhonon, phonon Boltzmann transport with three-phonon scattering and randomly sampled four-phonon processes, after a fit of force constants to given forces (8 atoms, 1,210 three-phonon q-points): 4.4 min on 16 vCPUs (AMD EPYC).", "Together these used 10 vCPU-hours."]}}